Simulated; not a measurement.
{"formula": "In2AsP", "space_group": "I-42d", "property": "quasiparticle band gap", "method": {"name": "G₀W₀ from r²SCAN, without phonons or spin–orbit coupling, but for the values that name the coupling", "program": "dft", "known_error": "In our tests on 16 semiconductors with heavy atoms, none an oxide, G₀W₀ from r²SCAN missed the measured band gap by 0.2 eV on average without spin–orbit coupling, and by 0.13 with it."}, "notes": ["For the gap with spin–orbit coupling, each band edge is moved as the coupling moves it in r²SCAN.", "The DFT code gives the quasiparticle levels, and our own scripts extrapolate them in plane waves and k-points and interpolate them onto a denser mesh of k-points."], "values": {"band_gap_eV": 0.89, "gap_type": "direct", "valence_top_at": "Γ", "conduction_bottom_at": "Γ", "least_direct_gap_eV": 0.89, "numerical_error_eV": 0.07, "quasiparticle_weight_at_valence_top": 0.74, "quasiparticle_weight_at_conduction_bottom": 0.76, "gap_between_the_same_states_in_r²SCAN_eV": 0.61, "gap_between_the_same_states_with_bare_exchange_eV": 5.3, "band_gap_with_spin_orbit_eV": 0.83, "least_direct_gap_with_spin_orbit_eV": 0.83}, "structure": {"cell": {"a": 5.984, "c": 11.958}, "sites": [["In", "8d", 0.2606, 0.25, 0.125], ["As", "4a", 0, 0, 0], ["P", "4b", 0, 0, 0.5]], "relaxed_in": "r²SCAN+rVV10", "starting_structure": "a calculated one from the Alexandria database"}, "ground_state": {"method": "r²SCAN+rVV10", "program": "dft", "energy_above_hull_meV_per_atom": 2, "band_gap_eV": 0.59, "magnetic_order": "none"}, "notes_on_the_results": {"notes": ["G₀W₀ starts from r²SCAN without rVV10, whose gap on this structure is 0.61 eV.", "On 75 k-points, with the screening and the empty bands cut off at 100 eV, G₀W₀'s gap is an unconverged 0.89 eV. Extrapolating the mesh, from 32 and 75 points, changes that by +0.05 eV. Extrapolating the basis, by runs with harder PAW files and cutoffs of up to 260 eV on a coarser mesh, and by a remainder that is fitted to higher cutoffs in small cells, changes it by −0.05 eV. The numerical error is about ±0.07 eV, mostly from the basis."]}, "run_times": {"this_property": ["G₀W₀@r²SCAN quasiparticle energies with their ground state, 4 runs (8 atoms): from 16 s (4 k-points, 532 bands, 100 eV screening cutoff) to 43 s (32 k-points, 532 bands, 100 eV screening cutoff) on 4 vCPUs, summing to 1.7 min.", "G₀W₀@r²SCAN quasiparticle energies with their ground state, 2 runs (8 atoms): 29 s (75 k-points, 532 bands, 100 eV screening cutoff) and 30 s (4 k-points, 2,100 bands, 260 eV screening cutoff) on 16 vCPUs (AMD EPYC).", "r²SCAN+rVV10 single point with band energies (8 atoms, 147 k-points, bands at 11 k-points): 17 s on 4 vCPUs (AMD EPYC).", "r²SCAN single point, 2 runs (8 atoms): 8 s (75 k-points) and 11 s (200 k-points) on 4 vCPUs (AMD EPYC).", "r²SCAN single point with band energies, 2 runs (8 atoms, 147 k-points): 8 s (bands at 3 k-points) and 22 s (bands at 70 k-points) on 4 vCPUs (AMD EPYC).", "r²SCAN+SOC single point with band energies (8 atoms, 75 k-points, with a search for the band edges over many further k-points): 14 s on 16 vCPUs (AMD EPYC).", "Together these used 31 vCPU-minutes."]}}